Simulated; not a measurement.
{"formula": "MnAu6Zn5", "space_group": "P2/m", "property": "relaxed structure and formation energy", "method": {"name": "r²SCAN", "program": "dft", "known_error": "On magnetic metals in our tests, it missed measured formation enthalpies by 0.08 eV per atom and volumes by 2% on average. Its competing phases and elements may have used any of our builds. Put on one zero, their energies agreed within 0.13 meV per atom in nine of ten, but about one magnetic run in fifty ended in another state."}, "notes": ["A learned potential took the relaxation's first steps, and DFT finished it. No distortion of lower symmetry was looked for, except any that an order of spins or orbitals brings, so the crystal may be unstable against one.", "The values with spin–orbit coupling rest on a further run, with no atom moved and the spins started along c. All the others leave it out.", "The hull is built from a list of measured and predicted phases of these elements, in the same method. Most of those were relaxed by a learned potential and then loosely by DFT, which in a few left the potential's cell as it was.", "In our tests the cohesive energies of 22 transition metals missed by 0.4 eV per atom on average, and a compound carries its elements' errors in proportion.", "The states at the Fermi level are averaged over about 0.1 eV.", "A label such as Au1 counts that element's sites, in the structure's order.", "The formation energy is relative to antiferromagnetic δ-Mn (lower in r²SCAN than its usual form), fcc Au and hcp Zn.", "Our list of phases has no other structure of this formula, so none was compared.", "r²SCAN can give a metal moments that are too large, or that the real one lacks, and can choose the wrong order."], "caution": "Some of these results are doubtful; see the notes after them.", "structure": {"cell": {"a": 4.462, "b": 6.366, "c": 7.012, "beta": 108.19}, "sites": [["Mn", "1a", 0, 0, 0], ["Au", "2j", 0.5, 0.2574, 0], ["Au", "4o", 0.1719, 0.2492, 0.3399], ["Zn", "1b", 0, 0.5, 0], ["Zn", "2m", 0.3367, 0, 0.6771], ["Zn", "2n", 0.3323, 0.5, 0.6685]], "relaxed_in": "r²SCAN", "before_relaxation": {"source": "a calculated one from the Alexandria database", "space_group": "P2/m", "cell": {"a": 4.485, "b": 6.49, "c": 6.99, "beta": 106.29}, "sites": [["Mn", "1a", 0, 0, 0], ["Au", "2j", 0.5, 0.2564, 0], ["Au", "4o", 0.1779, 0.2479, 0.3381], ["Zn", "1b", 0, 0.5, 0], ["Zn", "2m", 0.3289, 0, 0.6771], ["Zn", "2n", 0.3241, 0.5, 0.6669]]}}, "values": {"formation_energy_eV_per_atom": -0.241, "energy_above_hull_meV_per_atom": 10, "cohesive_energy_eV_per_atom": 2.83, "band_gap_eV": 0.0, "states_at_fermi_level_per_eV_per_atom": 0.27, "unenhanced_sommerfeld_coefficient_mJ_per_K2_per_mol_of_atoms": 0.64, "density_g_per_cm3": 13.72, "volume_Å3_per_atom": 15.77, "magnetic_order": "antiferromagnetic", "kind_of_order_is_decided_in_this_method": true, "net_moment_μB_per_formula_unit": 0.0, "formation_energy_with_spin_orbit_eV_per_atom": -0.249, "band_gap_with_spin_orbit_eV": 0.0, "states_at_fermi_level_with_spin_orbit_per_eV_per_atom": 0.28, "dimensions_of_bonding": 3, "is_polar": false, "nearest_neighbours_Å": {"Au–Zn": 2.69, "Mn–Au": 2.76}, "neighbours": {"Mn": "8 Au (4 at 2.76 and 4 at 2.77 Å) and 6 Zn (2 at 3.08, 2 at 3.11 and 2 at 3.18 Å)", "Au1": "6 Zn (2 at 2.69, 2 at 2.70 and 2 at 2.71 Å), 2 Mn at 2.77 Å and 6 Au at 3.09 to 3.28 Å", "Au2": "7 Zn at 2.71 to 2.77 Å, 1 Mn at 2.76 Å and 6 Au at 3.08 to 3.19 Å", "Zn1": "8 Au (4 at 2.71 and 4 at 2.77 Å), 4 Zn (2 at 3.12 and 2 at 3.15 Å) and 2 Mn at 3.18 Å", "Zn2": "8 Au (2 at 2.70, 4 at 2.74 and 2 at 2.75 Å), 2 Mn at 3.08 and 3.11 Å and 4 Zn (2 at 3.18 and 2 at 3.25 Å)", "Zn3": "8 Au (2 at 2.69, 2 at 2.71 and 4 at 2.74 Å) and 6 Zn at 3.12 to 3.18 Å"}, "lowest_mixture_of_other_formulas": [{"formula": "AuZn", "space_group": "P2_13", "share_of_atoms": 0.833, "formation_energy_eV_per_atom": -0.232, "structure_is_by_analogy": true}, {"formula": "MnAu", "space_group": "P4/mmm", "share_of_atoms": 0.167, "formation_energy_eV_per_atom": -0.345, "structure_is_from": "the Materials Project"}], "energy_above_that_mixture_meV_per_atom": 10}, "notes_on_the_results": {"notes": ["The crystal's structure is within 0.1 Å of space group Cmmm.", "The AuZn in the mixture lies 10 meV per atom below a measured form, which is in space group Pm-3m (COD 1510322).", "Against the structure on which the magnetic orders were first compared, the lowest one's relaxation strains the crystal by up to 1.3%."]}, "run_times": {"relaxation_and_ground_state": ["The learned potential PET-OMat, first guess at the structure, which DFT may not use (12 atoms): 12 s on 4 vCPUs (AMD EPYC).", "r²SCAN single point (12 atoms, 60 k-points, spin-polarised): 22 s on 4 vCPUs (AMD EPYC).", "r²SCAN single point, 14 runs (spin-polarised, light settings): from 13 s (12 atoms, 240 k-points) to 78 s (48 atoms, 80 k-points) on 16 vCPUs (AMD EPYC), summing to 6.2 min.", "r²SCAN relaxation, 7 runs (spin-polarised): from 25 s (12 atoms, 192 k-points, 6 steps) to 77 s (12 atoms, 480 k-points, 6 steps) on 16 vCPUs (AMD EPYC), summing to 5.9 min.", "r²SCAN single point with band energies (24 atoms, 240 k-points, bands at 185 k-points, spin-polarised): 2.0 min on 16 vCPUs (AMD EPYC).", "r²SCAN single point with density of states (24 atoms, 45 k-points, 360-point k-mesh for the density of states, spin-polarised): 41 s on 16 vCPUs (AMD EPYC).", "r²SCAN+SOC single point with density of states (24 atoms, 45 k-points, 360-point k-mesh for the density of states): 2.7 min on 16 vCPUs (AMD EPYC).", "Together these used 4.7 vCPU-hours."]}}